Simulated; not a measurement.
{"formula": "V2FeGe", "space_group": "Ama2", "property": "surface energy and work function", "of": {"face": "(0 0 1)", "terminations": ["V, with Fe at 0.76 Å beneath it as cut", "V, with Ge at 0.84 Å beneath it as cut"]}, "method": {"name": "r²SCAN on a slab", "program": "dft", "known_error": "In our r²SCAN tests on four faces of Fe and Ni, work functions were 0.25 to 1.0 eV too low, and Fe's mean surface energy matched measurement; other magnets' are untested."}, "notes": ["The slab was started in the crystal's magnetic order, and no other was tried at the face.", "The surface stress is rough: in our test on one face of a metal, it went from 0.8 to 1.9 N/m with the mesh and the thickness.", "The moments are sizes, for each element's outermost atoms, however deep those lie. Each is within a sphere whose radius is about 0.4 of its atom's shortest bond, so a change in that bond at the face changes the value by that alone.", "The cut breaks 32.6 V–Fe (2.30 to 2.93 Å), 19.5 V–Ge (2.61 to 2.62 Å), 13.0 V–V (2.90 Å) and 6.5 Fe–Ge (2.60 Å) bonds per nm², for the two new faces together.", "The slab's two sides differ, so its energy and stress are their means, and any pair of numbers is in the order of the terminations.", "The slab is bare and stoichiometric. A learned potential (PET-OMat) chose its cut and starting positions, from which r²SCAN relaxed it, with its middle held. A reconstruction may have been missed, and no other thickness was tried.", "The remaining notes are on the crystal's structure and ground state.", "r²SCAN puts the magnetic metals Cr, Fe and Co too low in energy beside many of their compounds, so one that has been made can seem unstable, most of all where that element is among its competing phases.", "r²SCAN can give a metal moments that are too large, or that the real one lacks, and can choose the wrong order."], "structure": {"cell": {"a": 4.634, "b": 6.624, "c": 6.631}, "sites": [["V", "4a", 0, 0, 0], ["V", "4b", 0.25, 0.1194, 0.3711], ["Fe", "4b", 0.25, 0.3725, 0.1153], ["Ge", "4b", 0.25, 0.2452, 0.7449]], "relaxed_in": "r²SCAN", "starting_structure": "a calculated one from the Materials Project", "slab": {"atoms": 32, "thickness_A": 13.3, "surface_cell": {"a": 4.63, "b": 6.62, "gamma": 90.0}}}, "values": {"mean_surface_energy_J_per_m2": 2.5, "work_function_eV": [4.63, 3.86], "mean_tensile_surface_stress_averaged_over_directions_N_per_m": 1.3, "outer_atoms_move_out_from_slab_middle_A": [{"V": -0.08}, {"V": -0.08}], "moment_within_spheres_of_topmost_atoms_μB": [{"Fe": 2.7}, {"Fe": 2.25}], "their_moment_within_spheres_in_the_crystal_μB": [{"Fe": 2.11}, {"Fe": 2.11}]}, "ground_state": {"method": "r²SCAN", "program": "dft", "energy_above_hull_meV_per_atom": 70, "magnetic_order": "antiferromagnetic"}, "notes_on_the_results": {"notes": ["Another cut of this face gives 2.25 J/m², as the mean of its two sides."]}, "run_times": {"this_property": ["The learned potential PET-OMat, first guess at the structure, which DFT may not use (16 atoms): 10 s on 4 vCPUs (AMD EPYC).", "The learned potential PET-OMat, screening and relaxations of candidate slabs, 3 runs (at most 96 atoms): from 46 s (1 face) to 3.1 min (15 faces) on 16 vCPUs (Intel Xeon), summing to 4.9 min.", "r²SCAN relaxation in a fixed cell, 6 runs (spin-polarised, cell with vacuum): from 3.6 min (32 atoms, 48 k-points, 5 steps) to 16 min (48 atoms, 36 k-points, 6 steps) on 16 vCPUs (Intel Xeon), summing to 53 min.", "r²SCAN single point, 10 runs (spin-polarised): from 53 s (32 atoms, 108 k-points, cell with vacuum) to 22 min (96 atoms, 36 k-points, cell with vacuum) on 16 vCPUs, summing to 58 min.", "Together these used 31 vCPU-hours.", "These runs were for 6 cuts of its faces together."]}}